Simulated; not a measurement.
{"formula": "Sc2ZrNiAg2Al3", "space_group": "Amm2", "property": "electric field gradients and quadrupole couplings", "method": {"name": "r²SCAN", "program": "our DFT code", "known_error": "In our tests on 74 crystals, 83 quadrupole couplings of various elements lay typically 10% from the measured ones, and within 25% four times in five, though small ones can be far off."}, "notes": ["The gradients are for atoms at rest. Vzz is the tensor's principal value of largest size. A coupling is the size of eQVzz/h, for the isotope's tabulated quadrupole moment Q (Stone, IAEA, INDC(NDS)-0833, 2021). A site's number counts its element's sites in the structure's order.", "The gradient at Ni is less sure than the known error says. In our repeats of gradients over 0.3 × 10²¹ V/m² that passed our other checks, our DFT code's and VASP's sizes differed by over a quarter at 17 of 48 sites of Ni and 12 of 44 of Ir, against 4% of all others."], "caution": "Some of these results are doubtful; see the notes after them.", "values": {"sites": {"Sc": {"Vzz_1e21_V_per_m2": -1.31, "asymmetry": 0.19, "isotope": "45Sc", "quadrupole_coupling_size_MHz": 6.95, "highest_NQR_line_MHz": 1.48}, "Zr": {"Vzz_1e21_V_per_m2": -1.29, "asymmetry": 0.16, "isotope": "91Zr", "quadrupole_coupling_size_MHz": 5.5, "highest_NQR_line_MHz": 1.64}, "Ni": {"Vzz_1e21_V_per_m2": -2.31, "asymmetry": 0.26, "isotope": "61Ni", "quadrupole_coupling_size_MHz": 9.06, "highest_NQR_line_MHz": 4.58}, "Ag": {"Vzz_1e21_V_per_m2": -3.8, "asymmetry": 0.07}, "Al1": {"Vzz_1e21_V_per_m2": -0.92, "asymmetry": 0.13, "Vzz_axis": "along a", "isotope": "27Al", "quadrupole_coupling_size_MHz": 3.26, "highest_NQR_line_MHz": 0.974}, "Al2": {"Vzz_1e21_V_per_m2": 0.92, "asymmetry": 0.57, "Vzz_axis": "at 51° to its shortest bond (to Ni)", "isotope": "27Al", "quadrupole_coupling_size_MHz": 3.25, "highest_NQR_line_MHz": 0.922}}}, "structure": {"cell": {"a": 3.94, "b": 12.002, "c": 6.765}, "sites": [["Sc", "4d", 0, 0.1959, 0], ["Zr", "2a", 0, 0, 0.4078], ["Ni", "2a", 0, 0, 0.8058], ["Ag", "4e", 0.5, 0.1702, 0.3042], ["Al", "2b", 0.5, 0, 0.0401], ["Al", "4e", 0.5, 0.1135, 0.6878]], "relaxed_in": "r²SCAN", "starting_structure": "a calculated one from the Open Quantum Materials Database"}, "ground_state": {"method": "r²SCAN", "program": "our DFT code", "energy_above_hull_meV_per_atom": 55, "magnetic_order": "none"}, "notes_on_the_results": {"notes": ["By Löwdin's projections, Al1's p orbital along the axis of Vzz holds 0.96 electrons, and the two across it 0.87 each on average; Al2's p orbital along the axis of Vzz holds 0.83 electrons, and the two across it 0.94 each on average. These counts move charge from anions to cations, so they compare only between sites with like neighbours, and to about 0.03 electron. In our tests an imbalance of under 0.2 electron followed the gradient poorly.", "At Sc, Zr, Ni and Ag, a coarser mesh of k-points may change the gradient by up to a quarter, or by 0.04 × 10²¹ V/m² where it is small."]}, "run_times": {"this_property": ["Our DFT code, r²SCAN single point with electric field gradients, 2 runs (9 atoms): 23 s (1,152 k-points) and 40 s (2,496 k-points) on 16 vCPUs (AMD EPYC).", "Our DFT code, r²SCAN single point (9 atoms, 540 k-points): 54 s on 4 vCPUs (AMD EPYC).", "Together these used 20 vCPU-minutes."]}}